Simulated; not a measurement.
{"material": "amorphous La₆₁Al₃₉ oxide", "nominal_atomic_percent": {"Al": 15.6, "La": 24.4, "O": 60.0}, "how_its_cells_were_made": "The learned potential PET-MAD-S 1.6 cooled 6 melts of about 100 atoms (starting temperature 3400 to 4200 K) at 76 to 92 K/ps, with its pressure corrected to DFT's, to 45% of their starting temperature, and then to 300 K in a few ps. VASP, in r²SCAN+rVV10 without spin, then relaxed each glass's atoms and volume at 0 K. Springs kept the hot anions from pairing. So fast a quench leaves more disorder than a real glass has, and the composition may really crystallise or unmix.", "cell": "Number 1 of 6. One cell's values scatter about the glass's.", "atoms_in_the_cell": {"Al": 16, "La": 24, "O": 60}, "structure": {"method": "A learned potential's quench, last relaxed in r²SCAN+rVV10 by our DFT code.", "cubic_cell_side_angstrom": 11.358, "positions_angstrom": {"Al": [[4.75, 5.01, 4.57], [10.12, 0.23, 6.67], [5.42, 8.21, 5.16], [9.08, 1.69, 9.61], [4.13, 1.63, 0.72], [3.96, 2.52, 8.89], [10.67, 1.03, 3.33], [6.18, 4.95, 1.83], [1.33, 10.1, 7.13], [0.41, 10.14, 4.27], [1.94, 7.39, 8.76], [5.92, 3.2, 6.65], [4.17, 10.03, 7.11], [10.79, 7.02, 10.29], [5.45, 0.76, 4.69], [1.57, 8.88, 0.03]], "La": [[1.39, 4.37, 7.77], [1.16, 1.1, 9.69], [7.56, 2.53, 3.32], [4.09, 10.15, 10.3], [8.5, 10.09, 4.12], [11.26, 6.99, 2.7], [2.53, 7.41, 5.3], [4.38, 7.37, 1.77], [10.49, 3.97, 4.96], [7.83, 8.67, 8.32], [2.09, 3.57, 3.17], [6.51, 3.31, 10.55], [6.74, 11.08, 0.97], [10.51, 7.55, 6.39], [3.1, 10.49, 3.05], [5.2, 6.01, 7.88], [10.1, 3.93, 0.93], [2.47, 1.28, 5.93], [7.87, 6.33, 4.37], [10.11, 10.49, 0.54], [6.96, 0.47, 7.66], [7.71, 7.62, 0.31], [8.81, 5.24, 8.51], [2.5, 4.69, 11.16]], "O": [[6.78, 4.27, 7.74], [8.86, 3.38, 10.07], [5.09, 11.07, 6.03], [6.54, 0.21, 3.42], [2.59, 10.09, 5.83], [5.62, 8.91, 0.4], [1.16, 0.39, 3.96], [9.66, 7.91, 4.2], [9.88, 7.54, 8.88], [4.29, 8.57, 3.86], [0.54, 6.19, 4.9], [5.82, 2.05, 0.99], [5.78, 4.25, 3.38], [2.5, 2.29, 8.02], [7.42, 1.11, 10.01], [7.02, 8.65, 4.93], [1.38, 3.25, 5.56], [2.89, 2.73, 1.2], [9.77, 5.25, 2.92], [4.54, 4.06, 6.03], [7.59, 4.11, 1.21], [8.23, 4.05, 4.96], [4.56, 8.34, 6.7], [10.64, 4.97, 7.15], [8.23, 9.51, 1.8], [10.35, 1.03, 10.6], [9.94, 1.04, 5.01], [1.06, 5.08, 1.6], [2.66, 8.2, 10.13], [10.65, 10.53, 2.95], [4.86, 5.2, 0.71], [6.48, 1.95, 5.53], [5.5, 6.42, 5.29], [9.17, 1.17, 2.19], [5.54, 10.09, 8.48], [2.83, 10.57, 8.23], [11.32, 8.19, 0.18], [3.32, 5.62, 3.76], [5.32, 2.09, 7.92], [2.81, 6.31, 7.68], [6.64, 6.63, 2.24], [4.18, 4.19, 9.36], [8.31, 6.86, 6.76], [3.92, 1.31, 4.05], [8.72, 10.39, 6.78], [8.39, 9.54, 10.46], [3.89, 1.46, 10.3], [0.89, 6.26, 9.63], [4.21, 11.28, 1.13], [1.14, 8.41, 7.6], [0.99, 3.42, 10.05], [11.23, 2.69, 2.94], [6.89, 6.76, 9.42], [1.31, 8.75, 3.79], [2.59, 8.72, 1.41], [0.44, 0.28, 7.5], [1.3, 10.57, 11.1], [9.3, 1.37, 7.89], [11.15, 9.96, 5.88], [9.67, 6.0, 11.16]]}}, "density": {"method": "The volume that VASP's r²SCAN+rVV10 gave after the learned potential's quench.", "known_error": "It was 4% from the measured density (root mean square) in 45 oxide glasses and dense films.", "g_per_cm3": 5.36}, "thermal_conductivity": {"method": "Calculated by the harmonic theory of Allen and Feldman, in r²SCAN+rVV10 without spin, by our plane-wave PAW DFT code. That relaxed the cell's atoms again at its volume, to 0.003 eV/Å, and found its force constants by perturbation theory, at 500 eV and Γ. They were interpolated to 4×4×4 wavevectors, with the long-ranged forces of the Born charges. A mode's diffusivity sums its couplings to the others by the heat flux, and we gave that sum's delta function a Gaussian's standard deviation of 1 meV, which is four spacings of the lower half of the modes. The modes have Bose–Einstein statistics, and the structure is frozen at every temperature. Anharmonicity, the long free paths of sound waves, any electrons' heat and a film's interfaces are left out.", "known_error": "It usually reads low, and it failed its check on films. For about 55 bulk oxide glasses at room temperature, it gave a median 0.8 of the measured value, and 0.65 to 1.1 for eight in ten. About a quarter of those were measured as diffusivities, which we multiplied by our own heat capacities. For 19 oxide and nitride films the median was 0.8 too, but that range was 0.5 to 1.6, and it predicted the changes between one laboratory's films no better than assuming none. In–Zn and In–Ga–Zn oxides read 0.45 to 0.75, and no oxide of Hf or Zr could be checked. Other temperatures are nearly unchecked, and the cold values can be much lower still, as Si₃N₄'s was at 100 K.", "at_300_k_w_per_m_k": 0.796, "along_x_y_and_z_at_300_k_w_per_m_k": [0.82, 0.758, 0.809], "by_temperature_w_per_m_k": {"100 K": 0.413, "150 K": 0.569, "200 K": 0.675, "250 K": 0.747, "300 K": 0.796, "400 K": 0.854, "500 K": 0.886, "600 K": 0.905}}, "dielectric_response": {"method": "Perturbation theory in r²SCAN+rVV10 by our DFT code, on a shifted 2×2×2 mesh, with the ions' part from the harmonic modes at Γ. One soft mode can dominate that part in a cell.", "known_error": "These weren't themselves checked against measurements. In 356 oxide cells both constants were a median 2% above those of a method in VASP, whose static constant erred by about 25% against measured oxides. That one was 1.6 to 1.8 times too high for five of nine films with much La or Zr, and only 0.4 to 0.6 of the four highest measured constants, those of Nb₂O₅, SrTa₂O₆, LaLuO₃ and a bismuth borate.", "electronic_dielectric_constant": 3.77, "static_dielectric_constant": 23.1, "mean_born_charges_e": {"Al": 2.67, "La": 4.01, "O": -2.32}}, "run_times": ["r²SCAN+rVV10 relaxation, perturbation theory with a field and Allen–Feldman sums in our DFT code (100 atoms): 514 s on 16 vCPUs (AMD EPYC)."]}